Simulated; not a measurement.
{"formula": "Ra4LaMn3O12", "space_group": "R-3m", "property": "band gap", "method": {"name": "HSE06, without phonons or spin–orbit coupling", "program": "dft", "known_error": "In our tests on 44 magnetic insulators of 3d metals, HSE06 missed the measured gap, mostly an edge of absorption, by 0.7 eV on average, and was usually too wide."}, "notes": ["The least direct gap is taken within one spin.", "HSE06's band edges were sought on its k-mesh, at points where the ground state's bands lie at or near their edges, and where its own levels pointed to a narrower gap. So a place that symmetry doesn't fix is usually taken from those bands, and is only rough.", "HSE06 can hold up moments and open a false gap in a compound that is really a metal, as many with one d electron or a mixed valence are.", "HSE06 with spin–orbit coupling isn't set up here for magnets.", "Spin–orbit coupling, which is left out, may change this gap.", "Coordinates of k are in the reciprocal axes of the conventional cell.", "The remaining notes are on the crystal's structure and ground state.", "Nearly all the compounds of Ra from which the hull is built are copies of like elements' compounds, so a missing competing phase is likelier than usual.", "r²SCAN+U can choose the wrong magnetic order, or give one to a crystal that really has none."], "caution": "Some of these results are doubtful; see the notes after them.", "values": {"band_gap_eV": 0.27, "gap_type": "indirect", "valence_top_at": "zone-boundary point k = (0, 0, 1.5)", "conduction_bottom_at": "near k = (0.25, 0.33, 1.17)", "least_direct_gap_eV": 0.39, "least_direct_gap_at": "zone-boundary point k = (0.5, 0, 0.5)", "band_gap_with_spin_orbit_eV": null, "sizes_of_the_largest_moments_within_atomic_spheres_μB": {"Mn": 2.55, "O": 0.14}}, "structure": {"cell": {"a": 5.956, "c": 29.429}, "sites": [["Ra", "6c", 0, 0, 0.1312], ["Ra", "6c", 0, 0, 0.2811], ["La", "3a", 0, 0, 0], ["Mn", "3b", 0, 0, 0.5], ["Mn", "6c", 0, 0, 0.4131], ["O", "18h", 0.1423, 0.8577, 0.4591], ["O", "18h", 0.1514, 0.8486, 0.6192]], "relaxed_in": "r²SCAN+U (U = 1.7 eV on Mn)", "starting_structure": "a guess, made by putting other elements into another crystal's structure, with its cell estimated from like compounds, by learned potentials and a fit to DFT's volumes"}, "ground_state": {"method": "r²SCAN+U", "program": "dft", "energy_above_hull_meV_per_atom": 24, "band_gap_eV": 0.0, "band_gap_with_spin_orbit_eV": 0.0, "magnetic_order": "ferromagnetic", "kind_of_order_is_decided_in_this_method": false}, "notes_on_the_results": {"notes": ["Both edges belong to the minority spin.", "HSE06's run for the gap ends with other moments than the ground state's: the net moment per formula unit goes from 8.01 to 10.00 μB.", "The remaining notes are on the crystal's structure and ground state.", "The magnetic order is undecided, since the lowest states are too close to rank with confidence.", "The ground state's Fermi level lies about 0.1 eV below a gap of about 2.7 eV, with 1 hole between them for every 20 atoms. A functional without exact exchange, or a high symmetry, can spread out a carrier that the real crystal traps.", "The crystal comes out as a metal with its U, which suits insulators: a U favours moments, and an order of charges or orbitals that would open a gap can be missed."]}, "run_times": {"this_property": ["HSE06 single point with band energies, 3 runs (20 atoms, 25 k-points, spin-polarised): from 72 s (bands at 6 k-points) to 1.7 min (bands at 10 k-points) on 32 vCPUs (Intel Xeon), summing to 4.2 min.", "PBEsol+U single point, 6 runs (20 atoms, 16 k-points, spin-polarised): 12 to 40 s each on 4 vCPUs (Intel Xeon), summing to 2.8 min.", "PBEsol+U search for the lowest filling of the orbitals (20 atoms, 16 k-points, spin-polarised, light settings): 20 s on 4 vCPUs (Intel Xeon).", "Together these used 2.5 vCPU-hours."]}}